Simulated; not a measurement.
{"formula": "MgMnV2O6", "space_group": "Cm", "property": "refractive index and optical absorption", "method": {"name": "r²SCAN+U by independent particles, moved to HSE06's gap, without excitons, local fields, phonons or spin–orbit coupling", "program": "dft", "known_error": "We have no test on magnets, and in our tests on 54 other crystals with direct gaps over 1.2 eV, it missed the refractive index measured below the gap by 3% on average."}, "notes": ["In a magnet one shift for all transitions is crude, and those within an ion's own shell, which colour many such crystals, are missing. Its magnetic order, with its orbitals, has less symmetry than the given structure, and so adds to any difference between polarisations. Domains, or warmth, would average that part out.", "HSE06 can hold up moments and open a false gap in a compound that is really a metal, as many with one d electron or a mixed valence are.", "The onsets share the error of HSE06's gap. In our tests on 44 magnetic insulators of 3d metals, HSE06 missed the measured gap, mostly an edge of absorption, by 0.7 eV on average, and was usually too wide.", "The remaining notes are on the crystal's structure and ground state.", "In our tests on oxides, the gap in r²SCAN with a U missed measured ones by 0.5 eV on average, and was about as often too wide as too narrow.", "r²SCAN+U can choose the wrong magnetic order, or give one to a crystal that really has none."], "caution": "The crystal's structure or ground state is in some doubt; see the notes after the results.", "structure": {"cell": {"a": 9.626, "b": 3.805, "c": 6.861, "beta": 88.57}, "sites": [["Mg", "2a", 0, 0, 0], ["Mn", "2a", 0.3959, 0, 0.297], ["V", "2a", 0.0609, 0, 0.5507], ["V", "2a", 0.3392, 0, 0.7582], ["O", "2a", 0.1671, 0, 0.832], ["O", "2a", 0.2351, 0, 0.4854], ["O", "2a", 0.4311, 0, 0.9991], ["O", "2a", 0.5095, 0, 0.5706], ["O", "2a", 0.893, 0, 0.7391], ["O", "2a", 0.9829, 0, 0.2965]], "relaxed_in": "r²SCAN+U (U = 1.7 eV on Mn and 1 eV on V)", "starting_structure": "a calculated one from the Materials Project"}, "values": {"refractive_index_at_long_wavelengths": 2.13, "electronic_permittivity": 4.52, "refractive_index_at_589_nm": 2.31, "refractive_index_at_589_nm_by_polarisation": {"along b": 2.05, "nearly perpendicular to the ab plane": 2.38, "at 6° from a": 2.48}, "birefringence_at_long_wavelengths": 0.306, "birefringence_at_589_nm": 0.429, "abbe_number": null, "onset_of_direct_absorption_at_1_per_μm_eV": 2.5, "onset_above_band_gap_eV": 0.01, "onset_of_direct_absorption_at_10_per_μm_eV": 2.52, "direct_absorption_at_589_nm_per_μm": 0, "efficiency_of_an_ideal_solar_cell_0.5_μm_thick_by_direct_absorption_percent": 12.5}, "ground_state": {"method": "r²SCAN+U", "program": "dft", "energy_above_hull_meV_per_atom": 82, "magnetic_order": "antiferromagnetic"}, "notes_on_the_results": {"notes": ["Every transition is moved up by 1.10 eV, which makes the least direct gap 2.50 eV, as in HSE06. That is also its band gap, to within 0.02 eV.", "The transition across r²SCAN+U's least direct gap is weak: its Kane energy 2|p|²/m is 0.18 eV, as a mean over polarisations. No transition at that point up to 3.0 eV higher has a mean Kane energy of 1 eV. But absorption is strong just above that gap, so the transition across the least direct gap doesn't describe the edge.", "Some polarisation reaches 1 per μm at 2.50 eV, and at 2.72 eV all of them do, a spread of 0.22 eV. The first polarisation lies at 18° from c and the last at 20° from b, 88° apart.", "Up to 9 eV, the mean ε₂, smoothed by 0.1 eV, has peaks of 2.6 at 3.0 eV, 4.1 at 6.0 eV and 4.8 at 7.6 eV.", "The mean index rises by 0.2893 from 656 to 486 nm, for an Abbe number of 4.5, which doesn't count, since the crystal absorbs at or near those wavelengths.", "Sunlight (AM1.5G) offers 6.4 mA/cm² above the band gap of 2.48 eV, of which a film 500 nm thick on a mirror, with no reflection at its front, absorbs 6.2. With only the radiative loss of a perfect absorber with that gap, a film's efficiency would be 12.5%.", "The remaining notes are on the crystal's structure and ground state.", "Another structure of this formula, one from the Materials Project in space group Cm too but with its atoms arranged differently, lies 26 meV per atom below the crystal."]}, "run_times": {"this_property": ["HSE06 single point with band energies (20 atoms, 36 k-points, bands at 7 k-points, spin-polarised): 97 s on 16 vCPUs (AMD EPYC).", "r²SCAN+U single point with independent-particle optics (20 atoms, 168 k-points, 84-point k-mesh for the optics, 174 bands, k·p interpolation between the k-points, spin-polarised): 2.5 min on 16 vCPUs (AMD EPYC).", "r²SCAN+U single point with independent-particle optics (20 atoms, 168 k-points, 1 k-point for the optics, 56 empty bands, spin-polarised): 2.4 min on 16 vCPUs (AMD EPYC).", "Together these used 1.7 vCPU-hours."]}}